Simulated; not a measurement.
{"formula": "Sc3WO7", "space_group": "C222_1", "property": "relaxed structure and formation energy", "method": {"name": "r²SCAN+U (U = 3 eV on W)", "program": "dft", "known_error": "On oxides and halides with a U in our tests, it missed measured formation enthalpies by 0.03 eV per atom and volumes by 1% on average. Its competing phases and elements may have used any of our builds. Put on one zero, their energies agreed within 0.13 meV per atom in nine of ten, but about one magnetic run in fifty ended in another state."}, "notes": ["A learned potential took the relaxation's first steps, and DFT finished it. No distortion of lower symmetry was looked for, except any that an order of spins or orbitals brings, so the crystal may be unstable against one.", "The values with spin–orbit coupling rest on a further run, with no atom moved and the spins started along c. All the others leave it out.", "The hull is built from a list of measured and predicted phases of these elements, in the same method. Most of those were relaxed by a learned potential and then loosely by DFT, which in a few left the potential's cell as it was.", "The energies of the metals with a U, and of O₂, F₂ and Cl₂, each have a shift that is fitted to measured formation enthalpies.", "A label such as Sc1 counts that element's sites, in the structure's order.", "The formation energy is relative to hcp Sc (ferromagnetic in r²SCAN, unlike the real metal; the moments lower that metal by about 40 meV per Sc atom), W's fitted energy and O₂'s fitted energy.", "Our list of phases has no other structure of this formula, so none was compared.", "Its gap is called direct or indirect in the zone of the magnetic cell, which is twice as large as the crystal's primitive cell and folds its bands.", "The formation energy isn't corrected for spin–orbit coupling.", "The gap in r²SCAN+U may be too narrow, but a U on Mo or W can also open a gap in a crystal that is really a metal.", "The magnetic orders were compared without spin–orbit coupling, which is strong on W, and can change which is lowest.", "r²SCAN+U can choose the wrong magnetic order, or give one to a crystal that really has none.", "A U can give moments to a compound with one d electron that really has none, as it does the metal SrVO₃, and VO₂, whose ions really pair."], "caution": "Some of these results are doubtful; see the notes after them.", "values": {"formation_energy_eV_per_atom": -3.315, "energy_above_hull_meV_per_atom": 76, "band_gap_eV": 1.74, "gap_is_direct": false, "least_direct_gap_eV": 1.82, "density_g_per_cm3": 5.69, "volume_Å3_per_atom": 11.43, "magnetic_order": "antiferromagnetic", "kind_of_order_is_decided_in_this_method": false, "net_moment_μB_per_formula_unit": 0.0, "band_gap_with_spin_orbit_eV": 1.72, "dimensions_of_bonding": 3, "is_polar": false, "nearest_neighbours_Å": {"W–O": 1.9, "Sc–O": 2.07}, "neighbours": {"Sc1": "8 O (6 at 2.19 to 2.25 and 2 at 2.83 Å) [distorted ScO₈ cube]", "Sc2": "7 O at 2.07 to 2.30 Å", "W": "6 O (2 at 1.90, 2 at 1.97 and 2 at 1.99 Å) [WO₆ octahedron, angles 78 to 101°]", "O1": "4 Sc at 2.20 Å", "O2": "2 W at 1.97 Å (126° apart) and 2 Sc at 2.21 Å", "O3": "4 Sc (2 at 2.07 and 2 at 2.25 Å)", "O4": "1 W at 1.90 Å and 3 Sc (1 at 2.09, 1 at 2.27 and 1 at 2.83 Å)", "O5": "1 W at 1.99 Å and 3 Sc (1 at 2.10, 1 at 2.19 and 1 at 2.30 Å)"}, "shortest_distances_of_other_pairs_Å": {"Sc–Sc": 3.31, "Sc–W": 3.34, "W–W": 3.5}, "lowest_mixture_of_other_formulas": [{"formula": "Sc6WO12", "space_group": "R-3", "share_of_atoms": 0.72, "formation_energy_eV_per_atom": -3.607, "structure_is_from": "Alexandria"}, {"formula": "ScWO4", "space_group": "Cmmm", "share_of_atoms": 0.273, "formation_energy_eV_per_atom": -2.917, "structure_is_from": "Alexandria"}, {"formula": "W", "share_of_atoms": 0.008}], "energy_above_that_mixture_meV_per_atom": 76}, "structure": {"cell": {"a": 7.186, "b": 9.994, "c": 7.003}, "sites": [["Sc", "4a", 0.0388, 0, 0], ["Sc", "8c", 0.2306, 0.2637, 0.7556], ["W", "4a", 0.5041, 0, 0], ["O", "4b", 0, 0.1309, 0.25], ["O", "4b", 0, 0.5895, 0.25], ["O", "4b", 0, 0.8606, 0.25], ["O", "8c", 0.1915, 0.3689, 0.0398], ["O", "8c", 0.2111, 0.3769, 0.4696]], "relaxed_in": "r²SCAN+U (U = 3 eV on W)", "before_relaxation": {"source": "a calculated one from the Alexandria database", "space_group": "C222_1", "cell": {"a": 7.269, "b": 10.108, "c": 7.108}, "sites": [["Sc", "4a", 0.0394, 0, 0], ["Sc", "8c", 0.2303, 0.2629, 0.7561], ["W", "4a", 0.5028, 0, 0], ["O", "4b", 0, 0.1296, 0.25], ["O", "4b", 0, 0.5896, 0.25], ["O", "4b", 0, 0.8596, 0.25], ["O", "8c", 0.1915, 0.3675, 0.0418], ["O", "8c", 0.2127, 0.3767, 0.4685]]}}, "notes_on_the_results": {"notes": ["The lowest orders lie so close that the rougher and the final runs rank them differently, so the kind of order isn't decided.", "Through its 8 O, Sc1 shares edges with 10 Sc and 2 W. Through its 7 O, Sc2 shares edges with 7 Sc and 2 W, and corners with 1 Sc and 2 W. Through its 6 O, W shares edges with 6 Sc, and corners with 4 Sc and 2 W (W–O–W 126°).", "The lowest calculated mixture of competing phases rests on the fitted energy of W, with which that metal's compounds are usually off by 0.1 eV for each of its atoms, and seldom by over 0.3. Alloys and other metal-rich compounds of W are left out in r²SCAN+U, and one of them might lower the mixture.", "In its magnetic order, a distortion shifts atoms by up to 0.01 Å, which is averaged out in the structure that is given.", "Occupations of the d shells' natural orbitals, out of 1 for each spin, with U = 3 eV on W: W, majority 0.96, 0.39, 0.37, 0.29, 0.26 and minority 0.38, 0.36, 0.27, 0.24, 0.19.", "The electrons with a U may settle in several states, and this is the lowest that a search found in this cell.", "A U works against bonds between atoms of Mo or W, and favours moments in their place: in our tests with r²SCAN, it removed the pairs of MoO₂'s measured structure, and took the real La₂Mo₂O₇ from 9 to 67 meV per atom above the hull. Here such atoms have moments and lie near enough to bond, so those moments, the structure and any gap may be false, and the crystal may seem more stable than it is."]}, "run_times": {"relaxation_and_ground_state": ["The learned potential PET-MAD, first guess at the structure, which DFT may not use (22 atoms): 13 s on 4 vCPUs (Intel Xeon).", "r²SCAN+U single point, 4 runs (spin-polarised): from 3 s (22 atoms, 48 k-points) to 5 s (44 atoms, 96 k-points) on one H100 GPU, summing to 17 s.", "r²SCAN+U single point, 14 runs: from 6 s (22 atoms, 36 k-points, light settings) to 3.7 min (44 atoms, 18 k-points, spin-polarised, light settings) on 4 vCPUs, summing to 12 min.", "r²SCAN+U single point (22 atoms, 192 k-points, spin-polarised): 23 s on 16 vCPUs (AMD EPYC).", "r²SCAN+U search for the lowest filling of the orbitals, 2 runs (spin-polarised, light settings): 83 s (44 atoms, 6 k-points) and 3.3 min (22 atoms, 3×3×3 k-mesh) on 4 vCPUs.", "r²SCAN+U relaxation (22 atoms, 48 k-points, spin-polarised, 7 steps): 39 s on 4 vCPUs (AMD EPYC 9R45).", "r²SCAN+U relaxation (44 atoms, 24 k-points, spin-polarised, 6 steps): 6 s on one H100 GPU.", "r²SCAN+U relaxation (22 atoms, 48 k-points, spin-polarised, 6 steps): 24 s on 16 vCPUs (AMD EPYC).", "r²SCAN+U single point with band energies, 2 runs (44 atoms, 96 k-points, spin-polarised): 71 s (bands at 10 k-points) and 6.1 min (bands at 70 k-points) on 16 vCPUs.", "r²SCAN+U single point with band energies (44 atoms, 96 k-points, bands at 20 k-points, spin-polarised): 6 s on one H100 GPU.", "r²SCAN+U single point with band energies (44 atoms, 16 k-points, bands at 12 k-points, spin-polarised): 28 s on 16 vCPUs (AMD EPYC).", "r²SCAN+U+SOC single point with band energies (44 atoms, 16 k-points, bands at 12 k-points): 11 min on 16 vCPUs (Intel Xeon).", "Together these used 6.4 vCPU-hours and 29 s of an H100."]}}